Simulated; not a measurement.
{"formula": "In2UCl4F2", "space_group": "C2/m", "property": "refractive index and optical absorption", "method": {"name": "r²SCAN+rVV10 by independent particles, moved to HSE06's gap, without excitons, local fields, phonons or spin–orbit coupling", "program": "dft", "known_error": "We have no test on magnets, and in our tests on 54 other crystals with direct gaps over 1.2 eV, it missed the refractive index measured below the gap by 3% on average."}, "notes": ["Spin–orbit coupling, which is left out, splits a partly filled f shell, and may change the gap and this spectrum markedly.", "The onsets share the error of HSE06's gap. We have no test on such magnets, and in our tests on four magnetic dioxides of actinides HSE06 missed the measured gap by 0.3 eV on average.", "Coordinates of k are in the reciprocal axes of the conventional cell.", "The remaining notes are on the crystal's structure and ground state.", "A partly filled 5f shell has several states in r²SCAN, and a calculation can end in one that is up to 0.1 eV per atom above the lowest, with another gap and another ranking of the magnetic orders. In our tests against measurement, r²SCAN bound uranium's fluorides and chlorides too strongly, by 0.06 to 0.24 eV per atom, and most at its highest valences.", "The ground state's moments on uranium are the spins alone, without the orbital moments that spin–orbit coupling brings. The real moments on uranium, and their order, may be quite different, or they may vanish.", "r²SCAN puts the filled 5f levels of uranium too high and the empty ones too low, so the real gap may be much wider than r²SCAN's, as it was by 1.5 to 2 eV in our tests of three dioxides.", "With spin–orbit coupling a gap in r²SCAN+rVV10 is usually too narrow, so it needn't be nearer the real one than the gap without.", "r²SCAN+rVV10 can choose the wrong magnetic order, or give one to a crystal that really has none."], "caution": "Some of these results are doubtful; see the notes after them.", "values": {"refractive_index_at_long_wavelengths": 1.9, "electronic_permittivity": 3.62, "refractive_index_at_589_nm": 1.95, "refractive_index_at_589_nm_by_polarisation": {"at 45° from c": 1.87, "along b": 1.97, "at 36° from a": 2.0}, "birefringence_at_long_wavelengths": 0.124, "birefringence_at_589_nm": 0.137, "abbe_number": 29, "onset_of_direct_absorption_at_1_per_μm_eV": 4.52, "onset_above_band_gap_eV": 1.1, "onset_of_direct_absorption_at_10_per_μm_eV": 5.02, "direct_absorption_at_589_nm_per_μm": 0, "efficiency_of_an_ideal_solar_cell_0.5_μm_thick_by_direct_absorption_percent": 0.4}, "structure": {"cell": {"a": 11.096, "b": 7.485, "c": 5.529, "beta": 98.57}, "sites": [["In", "4i", 0.3273, 0, 0.6662], ["U", "2a", 0, 0, 0], ["Cl", "8j", 0.1145, 0.2526, 0.7784], ["F", "4i", 0.1426, 0, 0.2926]], "relaxed_in": "r²SCAN+rVV10", "starting_structure": "a calculated one from the Alexandria database"}, "ground_state": {"method": "r²SCAN+rVV10", "program": "dft", "energy_above_hull_meV_per_atom": 71, "magnetic_order": "ferromagnetic", "kind_of_order_is_decided_in_this_method": false}, "notes_on_the_results": {"notes": ["Every transition is moved up by 2.04 eV, which makes the least direct gap 3.42 eV, as in HSE06. That is also its band gap.", "The transition across r²SCAN+rVV10's least direct gap, at the zone-boundary point k = (1, 0, 0), is forbidden or nearly so: its Kane energy 2|p|²/m is under 0.01 eV. The first transition at that point whose mean Kane energy is 1 eV or more lies 2.67 eV higher.", "Direct absorption that is under 1 per μm, but can still matter in a thick piece, begins at the least direct gap of 3.42 eV.", "Some polarisation reaches 1 per μm at 3.77 eV, but from 3.98 to 4.50 eV none does, and only at 4.62 eV do they all. The first polarisation lies at 25° from a and the last at 29° from a, 4° apart. In between, the strongest absorption falls back to 0.03 per μm, at 4.35 eV.", "Up to 10 eV, the mean ε₂, smoothed by 0.1 eV, has peaks of 4.7 at 6.8 eV and 5.6 at 8.2 eV.", "The shift exceeds the gap that it corrects, so the strength of the absorption near the edge is uncertain. Where that absorption is strong, the index is uncertain too, even at long wavelengths. In a magnet one shift for all transitions is crude, and those within an ion's own shell, which colour many such crystals, are missing. With uranium, spin–orbit coupling could lower the edge by anything from almost nothing to about 1.2 eV, and no value from this spectrum is corrected for that. If p, d or f levels of uranium form a band edge, spin–orbit coupling mixes them, which can brighten a weak or forbidden transition, though not one that parity forbids, and can shrink the spread between polarisations. r²SCAN+rVV10 misplaces the f levels of uranium, so the transitions from or to them are unreliable.", "A weaker band lies below the main absorption, and the onset at 1 per μm may be either's.", "The remaining notes are on the crystal's structure and ground state.", "The crystal's relaxation moved far from the starting structure.", "The magnetic order is undecided, since the lowest states are too close to rank with confidence."]}, "run_times": {"this_property": ["HSE06 single point with band energies, 2 runs (9 atoms, 36 k-points, bands at 5 k-points, spin-polarised): 2.0 to 2.2 min each on 16 vCPUs (AMD EPYC).", "PBEsol+U single point, 2 runs (9 atoms, 12 k-points, spin-polarised): 11 to 26 s each on 4 vCPUs (Intel Xeon).", "PBEsol+U search for the lowest filling of the orbitals (9 atoms, 12 k-points, spin-polarised, light settings): 39 s on 4 vCPUs (Intel Xeon).", "r²SCAN+rVV10 single point with independent-particle optics, 2 runs (9 atoms, 192 k-points, spin-polarised): 79 s (1 k-point for the optics, 26 empty bands) and 3.3 min (54 empty bands, k·p interpolation between the k-points) on 16 vCPUs (Intel Xeon).", "Together these used 2.4 vCPU-hours."]}}